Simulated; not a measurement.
{"formula": "Li2SnGeCl6", "space_group": "R3", "property": "spin–orbit splittings at the band edges", "method": {"name": "r²SCAN with spin–orbit coupling", "program": "dft", "known_error": "In our tests on 11 semiconductors with no atom heavier than tellurium, r²SCAN's split-off energies were typically 5% under the measured ones (in Carrier and Wei, arXiv:cond-mat/0403409), while its gaps are usually too narrow, and its spin splittings have had only one test against measurement (Sakano et al., arXiv:1205.3005)."}, "notes": ["The bands, and so the gap, were made self-consistent with spin–orbit coupling, with no atom moved.", "Coordinates of k are in the reciprocal axes of the conventional cell.", "The remaining notes are on the crystal's structure and ground state.", "The gap of a halide in r²SCAN+rVV10 is typically 25 to 35% too narrow, by our tests."], "values": {"r²SCAN_gap_without_the_coupling_eV": 4.17, "r²SCAN_gap_with_the_coupling_eV": 4.13, "valence_top_at": "near k = (0.31, −0.14, 1.49)", "conduction_bottom_at": "near k = (0.47, −0.42, 0.89)", "valence_spin_splitting_meV": 7, "conduction_spin_splitting_meV": 36, "conduction_spin_splitting_coefficient_α_eV_Å": 0.29}, "structure": {"cell": {"a": 6.841, "c": 18}, "sites": [["Li", "3a", 0, 0, 0], ["Li", "3a", 0, 0, 0.4881], ["Sn", "3a", 0, 0, 0.1861], ["Ge", "3a", 0, 0, 0.672], ["Cl", "9b", 0.0138, 0.4221, 0.759], ["Cl", "9b", 0.0156, 0.5718, 0.2591]], "relaxed_in": "r²SCAN+rVV10", "starting_structure": "a calculated one from the Alexandria database"}, "ground_state": {"method": "r²SCAN+rVV10", "program": "dft", "energy_above_hull_meV_per_atom": 24, "magnetic_order": "none"}, "notes_on_the_results": {"notes": ["Without the coupling, neither edge is a threefold level that lies clear of the other bands, so no split-off energy is given.", "Spins at the valence edge: the band's two branches lie 7.0 meV apart. The edge is a valley away from the k-points at which time reversal makes them meet, so it has no linear coefficient.", "Spins at the conduction edge: the band's two branches lie 36 meV apart. The edge lies 0.087 Å⁻¹ from the zone-boundary point k = (0, 0.5, 1), where time reversal makes them meet, and 7.7 meV lower than the band there. Near that point they part by 2αk, with a linear coefficient α of 0.29 eV Å roughly along [3 1 0], 0.10 roughly along [1 3 0], and next to nothing at right angles to both. The edge's offset is partly in a direction with less splitting, and parts the levels only as 0.064 Å⁻¹ would at the largest α. The spins mix Rashba's pattern with Dresselhaus's. Their component along any one axis makes up at most 89% of their squared length, with each direction of k weighted by its splitting squared. The points that are equivalent to it, or nearly, have other axes, and over them all the share is 64%. Rashba's pattern makes up 50% of the spins' squared length, with the same weights."]}, "run_times": {"this_property": ["r²SCAN single point, 2 runs (10 atoms): 14 s (50 k-points) and 18 s (196 k-points) on 4 vCPUs (Intel Xeon).", "r²SCAN single point with band energies, 2 runs (10 atoms, 50 k-points): 13 s (bands at 22 k-points) and 14 s (bands at 42 k-points) on 4 vCPUs (Intel Xeon).", "r²SCAN+SOC single point with band energies (10 atoms, 50 k-points, with a search for the band edges over many further k-points): 22 s on 16 vCPUs (Intel Xeon).", "Together these used 9.8 vCPU-minutes."]}}